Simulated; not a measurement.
{"formula": "GeO2", "space_group": "P4_12_12", "property": "second-order optical susceptibility", "method": {"name": "the symmetry of the structure as r²SCAN relaxed it, within 0.03 Å", "program": "dft", "known_error": "It is exact for that structure, but the relaxation can lose a weak distortion, and can't find one that the starting structure's symmetry forbids."}, "notes": ["It is zero at low frequency, since the point group allows only d₁₄ = −d₂₅, which Kleinman's symmetry forbids there. At higher frequencies d₁₄ needn't be zero.", "The remaining notes are on the crystal's structure and ground state.", "The gap in r²SCAN is typically 20 to 30% too narrow, by our tests."], "structure": {"cell": {"a": 4.98, "c": 7.11}, "sites": [["Ge", "4a", 0.1742, 0.1742, 0], ["O", "8b", 0.1671, 0.7742, 0.4573]], "relaxed_in": "r²SCAN", "starting_structure": "a calculated one from the Materials Project"}, "values": {"powder_d_pm_per_V": 0.0, "largest_d_with_pump_and_harmonic_polarised_alike_pm_per_V": 0.0}, "ground_state": {"method": "r²SCAN", "program": "dft", "energy_above_hull_meV_per_atom": 72, "magnetic_order": "none"}, "notes_on_the_results": {"notes": ["The remaining notes are on the crystal's structure and ground state.", "The crystal lies 72 meV per atom above another structure of this formula, one from the Materials Project in space group P4_2/mnm."]}}